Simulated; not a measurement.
{"formula": "CuFe2F8·2H2O", "space_group": "C2/c", "property": "band gap", "method": {"name": "HSE06, without phonons or spin–orbit coupling", "program": "dft", "known_error": "In our tests on 44 magnetic insulators of 3d metals, HSE06 missed the measured gap, mostly an edge of absorption, by 0.7 eV on average, and was usually too wide."}, "notes": ["Those differ slightly, which adds to the error of any difference between the runs, and can by itself fail a check.", "Excitations within a partly filled d shell can absorb light far below this gap.", "Coordinates of k are in the reciprocal axes of the conventional cell.", "The remaining notes are on the crystal's structure and ground state.", "r²SCAN+U can choose the wrong magnetic order, or give one to a crystal that really has none."], "structure": {"cell": {"a": 7.521, "b": 7.523, "c": 13.001, "beta": 90.26}, "sites": [["Cu", "4c", 0.25, 0.25, 0], ["Fe", "8f", 0.2497, 0.0578, 0.2528], ["O", "8f", 0.0041, 0.2647, 0.4914], ["H", "8f", 0.0782, 0.1753, 0.4577], ["H", "8f", 0.0788, 0.3373, 0.5364], ["F", "4e", 0, 0.1176, 0.25], ["F", "4e", 0, 0.5027, 0.25], ["F", "8f", 0.1923, 0.1908, 0.7418], ["F", "8f", 0.2499, 0.4255, 0.8956], ["F", "8f", 0.246, 0.0496, 0.4]], "relaxed_in": "r²SCAN+U (U = 2.5 eV on Fe)", "starting_structure": "a measured one from the Crystallography Open Database"}, "values": {"band_gap_eV": 4.85, "gap_type": "direct", "valence_top_at": "zone-boundary point k = (0.5, 0.5, −0.5)", "conduction_bottom_at": "zone-boundary point k = (0.5, 0.5, −0.5)", "least_direct_gap_eV": 4.85, "sizes_of_the_largest_moments_within_atomic_spheres_μB": {"Fe": 4.1, "Cu": 0.81}}, "ground_state": {"method": "r²SCAN+U", "program": "dft", "energy_above_hull_meV_per_atom": 0, "band_gap_eV": 2.23, "magnetic_order": "antiferromagnetic"}, "run_times": {"this_property": ["HSE06 single point with band energies (34 atoms, 18 k-points, bands at 4 k-points, spin-polarised): 2.8 min on 16 vCPUs (Intel Xeon).", "PBEsol+U single point (34 atoms, 9 k-points, spin-polarised): 24 s on 4 vCPUs (Intel Xeon).", "PBEsol+U single point (34 atoms, 9 k-points, spin-polarised): 10 s on 16 vCPUs (Intel Xeon).", "PBEsol+U search for the lowest filling of the orbitals (34 atoms, 9 k-points, spin-polarised, light settings): 43 s on 4 vCPUs (Intel Xeon).", "HSE06 single point with band energies (34 atoms, 18 k-points, bands at 6 k-points, spin-polarised): 18 min on 16 vCPUs (Intel Xeon).", "Together these used 5.8 vCPU-hours."]}}